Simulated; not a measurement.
{"formula": "Mn3InC", "space_group": "Pm-3m", "property": "electric field gradients and quadrupole couplings", "method": {"name": "r²SCAN", "program": "dft", "known_error": "In our tests on 74 crystals, none a known magnet or with a U, 83 quadrupole couplings lay typically 10% from the measured ones, but small ones can be far off, and in four salts with nearly degenerate d orbitals Fe's Mössbauer splittings were mostly 1.6 to 3 times too large."}, "notes": ["The gradients are for atoms at rest. Vzz is the tensor's principal value of largest size. A coupling is the size of eQVzz/h, for the isotope's tabulated quadrupole moment Q (Stone, IAEA, INDC(NDS)-0833, 2021).", "Spin–orbit coupling is left out, which can move the gradients at and beside In. In our tests it moved some heavy elements' by next to nothing, and Bi's in Bi₂Se₃ by over half.", "The remaining notes are on the crystal's structure and ground state.", "r²SCAN can give a metal moments that are too large, or that the real one lacks, and can choose the wrong order.", "r²SCAN's large moments on Mn made several metals' volumes over 5% too large in our tests."], "caution": "Some of these results are doubtful; see the notes after them.", "structure": {"cell": {"a": 4.085}, "sites": [["Mn", "3c", 0, 0.5, 0.5], ["In", "1a", 0, 0, 0], ["C", "1b", 0.5, 0.5, 0.5]], "relaxed_in": "r²SCAN", "starting_structure": "a calculated one from the Materials Project"}, "values": {"sites": {"Mn": {"Vzz_1e21_V_per_m2": -10.5, "asymmetry": 0.0, "Vzz_axis": "along ⟨100⟩ (towards a neighbouring C)", "isotope": "55Mn", "quadrupole_coupling_size_MHz": 84.1, "highest_NQR_line_MHz": 25.2}, "In": {"Vzz_1e21_V_per_m2": 2.38, "asymmetry": 0.0, "isotope": "115In", "quadrupole_coupling_size_MHz": 44.5, "highest_NQR_line_MHz": 7.41}, "C": {"Vzz_1e21_V_per_m2": -0.49, "asymmetry": 0.0}}}, "ground_state": {"method": "r²SCAN", "program": "dft", "energy_above_hull_meV_per_atom": 0, "magnetic_order": "antiferromagnetic", "kind_of_order_is_decided_in_this_method": false}, "notes_on_the_results": {"notes": ["Among the atoms of Mn, Vzz lies along 3 different directions.", "By Löwdin's projections, Mn's d orbitals hold 5.65 electrons, and dxy + dx²−y² − (dxz + dyz)/2 − dz² is +0.01, with z along the axis of Vzz. These counts move charge from anions to cations, so they compare only between sites with like neighbours, and to about 0.03 electron. A positive imbalance makes Vzz more positive, but uneven p orbitals, which aren't counted, often outweigh it.", "At In and C, a coarser mesh of k-points may change the gradient by up to a quarter, or by 0.04 × 10²¹ V/m² where it is small.", "The gradients are those of the magnetic state, whose order, uneven filling of the orbitals or slight distortion can give a site a gradient or an asymmetry that the structure's symmetry forbids. Where it makes a site's atoms differ, the largest is given. Vzz runs from −10.5 to −9.3 at Mn. An NQR line leaves out the hyperfine field of that order, which would split it.", "The remaining notes are on the crystal's structure and ground state.", "The magnetic order is undecided, since the lowest states are too close to rank with confidence.", "In its magnetic order, a distortion strains the crystal by up to 1.9% and shifts atoms by up to 0.02 Å, which is averaged out in the structure that is given."]}, "run_times": {"this_property": ["r²SCAN single point with electric field gradients, 2 runs (10 atoms, spin-polarised): 27 s (1,352 k-points) and 40 s (2,744 k-points) on 16 vCPUs (AMD EPYC).", "r²SCAN single point (10 atoms, 864 k-points, spin-polarised): 27 s on 16 vCPUs (AMD EPYC).", "Together these used 25 vCPU-minutes."]}}